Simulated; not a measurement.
{"material": "amorphous SnO₂ on GaN", "family": "amorphous insulators on GaN and silicon carbide", "design": {"channel": "GaN", "host": "Sn", "guest": null, "share": 0.5, "nitrogen": 0}, "what": "one cell of amorphous SnO₂", "formula": "Sn37O74", "method": "Quenched from the melt with the learned potential PET-MAD, which also gave the vibrations, and relaxed with its cell in r²SCAN (our DFT code). The gap with vibrations is from one snapshot, so its difference from the gap at rest is noisy. A gap is at Γ. It passes over one filled level for every 20 anions, and up to as many empty ones that are spread over fewer than ten atoms. The optical permittivity is from r²SCAN in VASP.", "check_against_measurements": {"summary": "Barriers for holes were compared with 18 photoemission values from three groups, mostly of simple oxides on GaN. A change of insulator within one group's values was 0.63 eV off, against 1.03 eV for predicting no change, but among the metal oxides alone it was hardly better than predicting no change. Barriers for electrons failed the same check (1.6 eV off, no better than no change), and oxynitrides, the interface's own dipole and the other properties are unchecked.", "properties": {"barrier for holes": {"bar": "missed, with an error in a change of 0.63 eV, where 0.5 was allowed and predicting no change gives 1.03", "least_change_taken_as_resolved": "0.65 eV"}}, "failed": {"barrier for electrons": "an error in a change of 1.63 eV, against a bar of 0.50 and 1.60 for predicting no change"}}, "known_limit": "Against 12 measured cases on GaN and SiC, ten of this method's conduction edges were within about 0.8 eV, as often high as low. MgO's was about 3 eV too low, and that of an oxide of Al and Ti 1.5 eV too high. So a change in the barrier for electrons between insulators was no better than predicting none.", "caveats": ["By our own rule, a cell is partly crystallised if its cations' strongest Bragg peak is over half a perfect crystal's. Glassy ones have 0.15 to 0.4 of it, and some lie between.", "The hybrid's gaps of these glasses can miss those of real films by about 2 eV either way. Silica's is 9.9 eV against a measured 8.9 (Afanas'ev and Stesmans, 2000), and MgO's barriers on GaN are 2.3 eV for holes and 0.1 for electrons, against a measured 1.2 and 2.8 (Supardan and colleagues, 2019)."], "quench_ps": 14.4, "partly_crystallised": false, "density_g_cm3": 6.073, "optical_permittivity_zz": 4.227, "gap_ev": {"r2scan": 1.251, "hse06": 2.252, "dielectric_dependent_pbe0": 2.856, "dielectric_dependent_pbe0_with_vibrations": 2.727}, "cations": {"Sn": {"anions_around": 5.622, "median_bond_angstrom": 2.076}}, "largest_force_left_ev_angstrom": 0.031, "structure_from_learned_potential": {"lattice_angstrom": [[11.523, 0.0, 0.0], [0.0, 11.523, 0.0], [0.0, 0.0, 11.523]], "sites_fractional": [["O", 0.0826, 0.7781, 0.7427], ["O", 0.5802, 0.9617, 0.3569], ["O", 0.7706, 0.2245, 0.7585], ["Sn", 0.2664, 0.1171, 0.2229], ["O", 0.84, 0.2509, 0.5152], ["Sn", 0.6901, 0.2385, 0.5999], ["Sn", 0.509, 0.4814, 0.0297], ["O", 0.3613, 0.4333, 0.9626], ["O", 0.7399, 0.6051, 0.5466], ["O", 0.8587, 0.4674, 0.8399], ["O", 0.9432, 0.0734, 0.026], ["O", 0.0183, 0.1659, 0.7795], ["O", 0.1229, 0.8385, 0.9919], ["O", 0.9134, 0.9172, 0.8842], ["O", 0.5505, 0.8173, 0.1145], ["Sn", 0.6315, 0.7748, 0.7457], ["Sn", 0.5239, 0.1646, 0.0951], ["Sn", 0.1071, 0.7177, 0.5773], ["O", 0.5328, 0.6605, 0.6576], ["Sn", 0.8625, 0.0954, 0.8581], ["O", 0.2101, 0.4264, 0.1465], ["Sn", 0.4576, 0.2261, 0.3888], ["Sn", 0.7623, 0.7586, 0.467], ["Sn", 0.0291, 0.4124, 0.8257], ["O", 0.5983, 0.7255, 0.4015], ["O", 0.0462, 0.9056, 0.2269], ["O", 0.2715, 0.2155, 0.3734], ["O", 0.8219, 0.2428, 0.9728], ["Sn", 0.3441, 0.8993, 0.6905], ["O", 0.4178, 0.1023, 0.5064], ["O", 0.8213, 0.8588, 0.1069], ["O", 0.3653, 0.0683, 0.7713], ["Sn", 0.2267, 0.0934, 0.4944], ["O", 0.2854, 0.9425, 0.1502], ["O", 0.4397, 0.1102, 0.2457], ["O", 0.1721, 0.2084, 0.6173], ["Sn", 0.7147, 0.3428, 0.8766], ["O", 0.9377, 0.8151, 0.557], ["Sn", 0.5282, 0.8203, 0.2758], ["O", 0.8642, 0.1631, 0.2682], ["O", 0.8049, 0.9319, 0.3802], ["Sn", 0.4281, 0.7069, 0.5049], ["O", 0.6993, 0.0125, 0.8878], ["O", 0.6831, 0.1063, 0.4797], ["O", 0.0471, 0.3226, 0.9745], ["Sn", 0.2942, 0.9534, 0.9806], ["Sn", 0.9196, 0.8592, 0.7246], ["Sn", 0.5461, 0.482, 0.6016], ["Sn", 0.9515, 0.2274, 0.1045], ["O", 0.588, 0.1123, 0.6717], ["O", 0.659, 0.0497, 0.1325], ["O", 0.962, 0.3594, 0.6676], ["Sn", 0.8267, 0.5503, 0.6855], ["O", 0.6379, 0.7702, 0.9132], ["Sn", 0.2141, 0.8349, 0.2766], ["Sn", 0.2184, 0.3042, 0.0286], ["O", 0.3449, 0.1966, 0.0742], ["O", 0.5587, 0.555, 0.1733], ["O", 0.9469, 0.487, 0.4175], ["O", 0.1621, 0.4464, 0.7003], ["O", 0.3735, 0.7725, 0.3378], ["O", 0.6947, 0.4221, 0.6792], ["O", 0.2806, 0.751, 0.6], ["O", 0.1673, 0.671, 0.25], ["Sn", 0.8887, 0.3275, 0.3569], ["Sn", 0.1999, 0.1368, 0.7751], ["O", 0.0382, 0.0576, 0.4809], ["O", 0.746, 0.429, 0.3453], ["O", 0.8768, 0.027, 0.6857], ["O", 0.4663, 0.0135, 0.9865], ["O", 0.4424, 0.3764, 0.3118], ["Sn", 0.9774, 0.9039, 0.0567], ["O", 0.2325, 0.9953, 0.3499], ["Sn", 0.1471, 0.5738, 0.0953], ["Sn", 0.0676, 0.4431, 0.5466], ["O", 0.2046, 0.9877, 0.639], ["O", 0.3061, 0.8425, 0.8504], ["O", 0.1402, 0.5849, 0.4669], ["O", 0.9849, 0.5946, 0.1492], ["O", 0.9904, 0.5847, 0.639], ["O", 0.3085, 0.6186, 0.7845], ["O", 0.2705, 0.671, 0.0282], ["Sn", 0.1923, 0.7066, 0.8758], ["O", 0.5662, 0.3244, 0.5131], ["O", 0.6846, 0.8617, 0.5931], ["Sn", 0.5678, 0.9939, 0.5379], ["O", 0.805, 0.7214, 0.7458], ["Sn", 0.3148, 0.4499, 0.7908], ["O", 0.4394, 0.8784, 0.5409], ["O", 0.5149, 0.9079, 0.7491], ["O", 0.1827, 0.0708, 0.932], ["O", 0.4378, 0.5412, 0.4826], ["O", 0.6233, 0.4841, 0.9036], ["Sn", 0.6759, 0.8974, 0.0243], ["Sn", 0.6023, 0.4081, 0.2654], ["Sn", 0.9825, 0.1836, 0.5999], ["Sn", 0.9753, 0.914, 0.3938], ["O", 0.1, 0.5526, 0.9147], ["Sn", 0.7154, 0.0743, 0.3048], ["O", 0.6178, 0.2216, 0.2949], ["O", 0.5787, 0.3348, 0.1029], ["O", 0.57, 0.2191, 0.9185], ["O", 0.4498, 0.3936, 0.711], ["O", 0.2354, 0.2961, 0.8498], ["O", 0.0441, 0.2925, 0.4574], ["Sn", 0.0111, 0.611, 0.3178], ["O", 0.9492, 0.3649, 0.2007], ["O", 0.118, 0.8164, 0.429], ["Sn", 0.5359, 0.0712, 0.8308], ["O", 0.8981, 0.7356, 0.3565], ["O", 0.1288, 0.1879, 0.1432]]}, "structure_after_r2scan": {"lattice_angstrom": [[11.377, -0.01, -0.11], [-0.01, 11.546, 0.084], [-0.11, 0.084, 11.609]], "sites_fractional": [["O", 0.0892, 0.7878, 0.7411], ["O", 0.5774, 0.9659, 0.3578], ["O", 0.7667, 0.2257, 0.7606], ["Sn", 0.2672, 0.1099, 0.2203], ["O", 0.8416, 0.2536, 0.5172], ["Sn", 0.6904, 0.2382, 0.5996], ["Sn", 0.5064, 0.4848, 0.0342], ["O", 0.3563, 0.4357, 0.9678], ["O", 0.7497, 0.6064, 0.5501], ["O", 0.8521, 0.4684, 0.8517], ["O", 0.9426, 0.0766, 0.0255], ["O", 0.013, 0.2068, 0.7802], ["O", 0.1195, 0.8276, 0.9932], ["O", 0.913, 0.9259, 0.8783], ["O", 0.5515, 0.8192, 0.1166], ["Sn", 0.6367, 0.7741, 0.7479], ["Sn", 0.5196, 0.1644, 0.0868], ["Sn", 0.1143, 0.7262, 0.5743], ["O", 0.5363, 0.6592, 0.6609], ["Sn", 0.8626, 0.1044, 0.8595], ["O", 0.2117, 0.4293, 0.1537], ["Sn", 0.4537, 0.2271, 0.3891], ["Sn", 0.7714, 0.7602, 0.4736], ["Sn", 0.0162, 0.3961, 0.8277], ["O", 0.6059, 0.7293, 0.4046], ["O", 0.0488, 0.9071, 0.2202], ["O", 0.2674, 0.2075, 0.3717], ["O", 0.8184, 0.248, 0.9746], ["Sn", 0.3456, 0.8914, 0.6895], ["O", 0.4205, 0.0999, 0.5049], ["O", 0.8217, 0.8605, 0.1019], ["O", 0.3571, 0.0634, 0.7701], ["Sn", 0.2316, 0.0805, 0.4907], ["O", 0.2878, 0.9394, 0.1437], ["O", 0.4415, 0.1181, 0.242], ["O", 0.1704, 0.1853, 0.6195], ["Sn", 0.7093, 0.3479, 0.8739], ["O", 0.9387, 0.8263, 0.5549], ["Sn", 0.5342, 0.8228, 0.2771], ["O", 0.863, 0.166, 0.2697], ["O", 0.8043, 0.9315, 0.372], ["Sn", 0.4358, 0.707, 0.5029], ["O", 0.6994, 0.0186, 0.8882], ["O", 0.6939, 0.1006, 0.487], ["O", 0.047, 0.3225, 0.9834], ["Sn", 0.2932, 0.9455, 0.9748], ["Sn", 0.9264, 0.8628, 0.723], ["Sn", 0.5393, 0.4785, 0.6094], ["Sn", 0.9485, 0.2281, 0.1088], ["O", 0.5861, 0.1124, 0.6708], ["O", 0.6574, 0.0549, 0.1339], ["O", 0.9328, 0.3985, 0.6632], ["Sn", 0.8355, 0.5484, 0.6885], ["O", 0.64, 0.7741, 0.9144], ["Sn", 0.2179, 0.832, 0.2717], ["Sn", 0.2188, 0.309, 0.0387], ["O", 0.3391, 0.1868, 0.0645], ["O", 0.5582, 0.5555, 0.1764], ["O", 0.9479, 0.4898, 0.416], ["O", 0.1519, 0.4184, 0.7058], ["O", 0.3792, 0.7705, 0.336], ["O", 0.6884, 0.423, 0.6878], ["O", 0.2896, 0.7419, 0.5993], ["O", 0.1726, 0.67, 0.2457], ["Sn", 0.8908, 0.3305, 0.3588], ["Sn", 0.198, 0.145, 0.7837], ["O", 0.0405, 0.0584, 0.4645], ["O", 0.748, 0.4314, 0.3418], ["O", 0.9035, 0.0392, 0.6858], ["O", 0.467, 0.0099, 0.9819], ["O", 0.4366, 0.3774, 0.3117], ["Sn", 0.9776, 0.9055, 0.0504], ["O", 0.2435, 0.9873, 0.3452], ["Sn", 0.1429, 0.5728, 0.0938], ["Sn", 0.0622, 0.4545, 0.5526], ["O", 0.206, 0.9619, 0.6162], ["O", 0.3091, 0.8328, 0.8496], ["O", 0.1441, 0.5874, 0.4671], ["O", 0.9825, 0.5948, 0.1526], ["O", 0.0011, 0.6035, 0.6377], ["O", 0.2928, 0.6113, 0.776], ["O", 0.2708, 0.6638, 0.0236], ["Sn", 0.1863, 0.7004, 0.8737], ["O", 0.5611, 0.3242, 0.5185], ["O", 0.6919, 0.8632, 0.5977], ["Sn", 0.5712, 0.9927, 0.5392], ["O", 0.813, 0.7229, 0.7492], ["Sn", 0.3055, 0.4457, 0.7968], ["O", 0.4442, 0.8761, 0.5411], ["O", 0.5168, 0.9077, 0.7487], ["O", 0.1674, 0.0497, 0.9198], ["O", 0.4442, 0.542, 0.4808], ["O", 0.6121, 0.4848, 0.9043], ["Sn", 0.6724, 0.9028, 0.0237], ["Sn", 0.5992, 0.4068, 0.2686], ["Sn", 0.986, 0.174, 0.5899], ["Sn", 0.9768, 0.9138, 0.3832], ["O", 0.0946, 0.5449, 0.913], ["Sn", 0.7136, 0.0775, 0.3084], ["O", 0.6196, 0.2258, 0.3112], ["O", 0.5722, 0.3335, 0.1066], ["O", 0.5637, 0.2206, 0.9152], ["O", 0.4347, 0.3899, 0.7095], ["O", 0.2427, 0.2896, 0.8629], ["O", 0.0472, 0.2988, 0.4713], ["Sn", 0.017, 0.6136, 0.3191], ["O", 0.9552, 0.3635, 0.2053], ["O", 0.12, 0.8149, 0.4219], ["Sn", 0.5329, 0.0724, 0.8272], ["O", 0.9016, 0.7364, 0.3576], ["O", 0.1284, 0.1853, 0.1457]]}, "run_times": ["r²SCAN and HSE06 on the channel's crystal in our DFT code (4 atoms): 11 s on 16 vCPUs (Intel Xeon).", "melt, quench and vibrations of the glass with PET-MAD, 6 runs (111 atoms): 838 to 2,584 s each on 4 vCPUs (AMD EPYC, Intel Xeon).", "r²SCAN relaxation of the glass in our DFT code, 6 runs (111 atoms): 96 to 337 s each on 16 vCPUs (AMD EPYC).", "levels of the glass in our DFT code, once with HSE06 and twice with dielectric-dependent PBE0, 6 runs (111 atoms): 281 to 1,157 s each on 16 vCPUs (AMD EPYC, Intel Xeon).", "melt and quench of the insulator on the channel with PET-MAD, 10 runs (291 atoms): 908 to 3,306 s each on 16 vCPUs (AMD EPYC, Intel Xeon).", "r²SCAN relaxation of the stack in our DFT code, 10 runs (381 atoms): 415 to 918 s each on 16 vCPUs (AMD EPYC, Intel Xeon)."]}